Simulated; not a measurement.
{"formula": "C4H6PtS6", "space_group": "P2_1/c", "property": "electric field gradients and quadrupole couplings", "method": {"name": "r²SCAN+rVV10", "program": "dft", "known_error": "In our tests on 74 crystals, 83 quadrupole couplings of various elements lay typically 10% from the measured ones, and within 25% four times in five, though small ones can be far off."}, "notes": ["The gradients are for atoms at rest. Vzz is the tensor's principal value of largest size. A coupling is the size of eQVzz/h, for the isotope's tabulated quadrupole moment Q (Stone, IAEA, INDC(NDS)-0833, 2021). A site's number counts its element's sites in the structure's order.", "Spin–orbit coupling is left out, which can move the gradients at and beside Pt. In our tests it moved some heavy elements' by next to nothing, and Bi's in Bi₂Se₃ by over half.", "Our tests had no ²H. Where water or a CH₃, NH₃ or NH₄ group turns, a measured coupling is an average, and can be far smaller."], "caution": "Some of these results are doubtful; see the notes after them.", "structure": {"cell": {"a": 5.83, "b": 6.16, "c": 14.9, "beta": 113.02}, "sites": [["Pt", "2a", 0, 0, 0], ["C", "4e", 0.1895, 0.0849, 0.7663], ["C", "4e", 0.4282, 0.0004, 0.8416], ["H", "4e", 0.0508, 0.1019, 0.7985], ["H", "4e", 0.1146, -0.0244, 0.7039], ["H", "4e", 0.2208, 0.2432, 0.7403], ["S", "4e", 0.2258, 0.1866, 0.5146], ["S", "4e", 0.3251, 0.6682, 0.6189], ["S", "4e", 0.4238, 0.7498, 0.384]], "relaxed_in": "r²SCAN+rVV10", "starting_structure": "a measured one from the Crystallography Open Database"}, "values": {"sites": {"Pt": {"Vzz_1e21_V_per_m2": null}, "C1": {"Vzz_1e21_V_per_m2": 1.64, "asymmetry": 0.12}, "C2": {"Vzz_1e21_V_per_m2": 2.22, "asymmetry": 0.97}, "H1": {"Vzz_1e21_V_per_m2": 2.71, "asymmetry": 0.04, "isotope": "2H", "quadrupole_coupling_size_MHz": 0.187, "highest_NQR_line_MHz": 0.142}, "H2": {"Vzz_1e21_V_per_m2": 2.77, "asymmetry": 0.04, "isotope": "2H", "quadrupole_coupling_size_MHz": 0.191, "highest_NQR_line_MHz": 0.145}, "H3": {"Vzz_1e21_V_per_m2": 2.76, "asymmetry": 0.05, "isotope": "2H", "quadrupole_coupling_size_MHz": 0.191, "highest_NQR_line_MHz": 0.146}, "S1": {"Vzz_1e21_V_per_m2": 25.3, "asymmetry": 0.6, "Vzz_axis": "towards a neighbouring S", "isotope": "33S", "quadrupole_coupling_size_MHz": 42.5, "highest_NQR_line_MHz": 22.5}, "S2": {"Vzz_1e21_V_per_m2": 14.2, "asymmetry": 0.27, "Vzz_axis": "at 13° to its shortest bond (to C)", "isotope": "33S", "quadrupole_coupling_size_MHz": 23.9, "highest_NQR_line_MHz": 12.1}, "S3": {"Vzz_1e21_V_per_m2": 16.5, "asymmetry": 0.6, "Vzz_axis": "at 46° to its shortest bond (to C)", "isotope": "33S", "quadrupole_coupling_size_MHz": 27.6, "highest_NQR_line_MHz": 14.6}}}, "ground_state": {"method": "r²SCAN+rVV10", "program": "dft", "energy_above_hull_meV_per_atom": 102, "magnetic_order": "none"}, "notes_on_the_results": {"notes": ["In 10²¹ V/m², Vzz comes out as −14.8 (asymmetry 0.58) at Pt. That isn't given as a value, since it's what is left of large parts that cancel, on which our codes have disagreed.", "By Löwdin's projections, S1's p orbital along the axis of Vzz holds 1.00 electrons, and the two across it 1.70 each on average; S2's p orbital along the axis of Vzz holds 1.07 electrons, and the two across it 1.57 each on average; S3's p orbital along the axis of Vzz holds 0.97 electrons, and the two across it 1.47 each on average. These counts move charge from anions to cations, so they compare only between sites with like neighbours, and to about 0.03 electron. In our tests such counts followed large changes of a gradient, but not always those of about 10%.", "Where the asymmetry is near 1, Vzz's sign and axis say little.", "The remaining notes are on the crystal's structure and ground state.", "In our tests on crystals of molecules, so narrow a gap in r²SCAN+rVV10 was typically 25 to 40% narrower than HSE06's."]}, "run_times": {"this_property": ["r²SCAN+rVV10 single point with electric field gradients (34 atoms, 80 k-points): 7 s on 16 vCPUs (AMD EPYC).", "r²SCAN+rVV10 single point (34 atoms, 80 k-points): 16 s on 16 vCPUs (Intel Xeon).", "Together these used 6.1 vCPU-minutes."]}}